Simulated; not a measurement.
{"formula": "MnHfTe4", "space_group": "P2/m", "property": "one free layer's structure and bands, and the energy to peel it off the crystal", "method": {"name": "r²SCAN+rVV10", "program": "dft", "known_error": "Layers with moments or a Hubbard U are all but untested against measurement, and in our tests of r²SCAN+rVV10 on others its exfoliation energies lay within the wide scatter of measurements for three crystals and 35% under the one measurement for a fourth, and of gapless layers only graphene has been compared, whose work function it put 0.3 eV too low."}, "notes": ["The layer's values leave out spin–orbit coupling.", "The free layer keeps the order of spins that it has within the crystal, and no other was tried.", "r²SCAN can give a metal moments that the real one lacks, so the layer's may be false, and so may the bands that it has with them.", "The shortest contact between the crystal's layers is Te–Te.", "The layer was relaxed with about 14 Å of vacuum between its images, keeping its symmetry, and wasn't tested for distortions or unstable vibrations. Its cell is converged to about 0.3% by its stress, with any steps made between relaxations in fixed cells.", "The space group and the ground state are the bulk crystal's, as are the sizes of the errors in the later notes, though their warnings about the method hold for the layer too.", "The remaining notes are on the crystal's structure and ground state.", "r²SCAN+rVV10 can give a metal moments that are too large, or that the real one lacks, and can choose the wrong order."], "structure": {"free_layer": {"layer_group_in_its_standard_setting": "p2/m11", "cell": {"a": 3.886, "b": 6.664, "gamma": 90.0}, "columns": ["element", "x", "y", "height_Å", "moment_within_its_sphere_μB"], "atoms": [["Mn", 0.0, 0.0, 0.0, 3.72], ["Hf", 0.5, 0.5, 0.0, 0.03], ["Te", 0.0, 0.3252, -1.747, -0.07], ["Te", 0.5, 0.8473, -1.663, -0.13], ["Te", 0.5, 0.1527, 1.663, -0.13], ["Te", 0.0, 0.6748, 1.747, -0.07]], "relaxed_in": "r²SCAN+rVV10"}, "bulk_crystal": {"cell": {"a": 6.734, "b": 3.945, "c": 6.532, "beta": 91.16}, "sites": [["Mn", "1a", 0, 0, 0], ["Hf", "1e", 0.5, 0.5, 0], ["Te", "2m", 0.3232, 0, 0.7347], ["Te", "2n", 0.1565, 0.5, 0.2463]], "relaxed_in": "r²SCAN+rVV10", "starting_structure": "a calculated one from the Alexandria database"}}, "values": {"exfoliation_energy_meV_per_Å2": 20.2, "exfoliation_energy_meV_per_atom": 90, "layer_band_gap_eV": 0.0, "layer_states_at_fermi_level_per_eV_per_atom": 0.44, "layer_work_function_eV": 5.11, "layer_magnetic_order": "ferromagnetic", "layer_net_moment_μB_per_formula_unit": 3.25, "layer_thickness_between_outermost_nuclei_Å": 3.49, "layer_strain_when_freed_percent": {"least": -1.5, "greatest": -1.0}, "layer_spacing_in_the_crystal_Å": 6.53, "shortest_contact_between_layers_Å": 3.9}, "ground_state": {"method": "r²SCAN+rVV10", "program": "dft", "energy_above_hull_meV_per_atom": 50, "magnetic_order": "ferromagnetic"}, "run_times": {"this_property": ["r²SCAN+rVV10 single point, 11 runs (6 atoms, spin-polarised): from 12 s (126 k-points, cell with vacuum) to 78 s (1,260 k-points) on 16 vCPUs (AMD EPYC), summing to 9.4 min.", "r²SCAN+rVV10 relaxation in a fixed cell, 4 runs (6 atoms, 126 k-points, spin-polarised, cell with vacuum): from 28 s to 41 s (both of those: 4 steps) on 16 vCPUs (AMD EPYC), summing to 2.3 min.", "r²SCAN+rVV10 single point with band energies (6 atoms, 126 k-points, bands at 150 k-points, spin-polarised, cell with vacuum): 28 s on 16 vCPUs (AMD EPYC).", "Together these used 3.3 vCPU-hours."]}}